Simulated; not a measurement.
{"formula": "HgSnI2", "space_group": "R3m", "property": "band gap", "method": {"name": "HSE06, without phonons or spin–orbit coupling, but for the values that name the coupling", "program": "dft", "known_error": "In our tests on 150 semiconductors to which it gave 1 to 4 eV, HSE06 missed the measured gap by 0.3 eV on average, and was up to about 1 eV too narrow in ionic ones."}, "notes": ["The change that spin–orbit coupling makes to the gap is from HSE06 made self-consistent with it.", "In our tests on 16 gaps under 4 eV, HSE06 with the coupling was 0.2 eV narrower than measured on average, and it can be 1 eV narrower in an ionic crystal."], "caution": "The crystal's structure or ground state is in some doubt; see the notes after the results.", "values": {"band_gap_eV": 1.92, "gap_type": "direct", "valence_top_at": "Γ", "conduction_bottom_at": "Γ", "least_direct_gap_eV": 1.92, "band_gap_with_spin_orbit_eV": 1.75, "least_direct_gap_with_spin_orbit_eV": 1.75}, "structure": {"cell": {"a": 4.398, "c": 28.74}, "sites": [["Hg", "3a", 0, 0, 0], ["Sn", "3a", 0, 0, 0.1669], ["I", "3a", 0, 0, 0.5666], ["I", "3a", 0, 0, 0.7672]], "relaxed_in": "r²SCAN+rVV10", "starting_structure": "a calculated one from the Alexandria database"}, "ground_state": {"method": "r²SCAN+rVV10", "program": "dft", "energy_above_hull_meV_per_atom": 94, "band_gap_eV": 1.66, "band_gap_with_spin_orbit_eV": 1.5, "magnetic_order": "none"}, "notes_on_the_results": {"notes": ["The remaining notes are on the crystal's structure and ground state.", "The crystal's strongest bonds, judged by their lengths, formed layers before its relaxation, and now form a three-dimensional network."]}, "run_times": {"this_property": ["HSE06 single point with band energies (4 atoms, 64 k-points, bands at 3 k-points): 19 s on 16 vCPUs (Intel Xeon).", "HSE06 single point (4 atoms, 32 k-points): 5 s on 16 vCPUs (Intel Xeon).", "HSE06+SOC single point (4 atoms, 32 k-points): 52 s on 16 vCPUs (Intel Xeon).", "Together these used 20 vCPU-minutes."]}}